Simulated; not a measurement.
{"material": "amorphous Si₄₉Al₂₂B₂₁Zn₈ oxide", "family": "silicate glasses and oxynitrides", "design": {"base": "Si", "second": "Al", "second_percent": 22, "third": "Zn", "third_percent": 8, "fourth": "B", "fourth_percent": 21, "nitrogen": 0}, "nominal_atomic_percent": {"Al": 8.13, "B": 7.76, "O": 63.03, "Si": 18.11, "Zn": 2.96}, "method": "One cell of this glass, which learned potentials quenched from the melt and DFT then relaxed. One cell's values scatter about the glass's. Springs kept the hot anions from pairing. So fast a quench leaves more disorder than a real glass has, and the composition may really crystallise or unmix. VASP then calculated the cells in r²SCAN+rVV10 at one k-point, without spin. A learned potential proposes how the ions follow a strain or a field, and directions in which it slides are pinned. That can leave one cell's modulus a fifth too high. The moduli are Voigt's averages, an upper bound. Neighbours are counted within 1.32 times the cation's usual distance to its three nearest anions, and their means are over the cations. The mean bond length averages each kind of bond's median. The formation energy is from the elements' crystals and molecules, with no correction. The electrons' responses are plain r²SCAN's. The spectrum is of independent electrons on a finer mesh, with the empty bands raised by HSE06's shift. Tauc's line is fitted where α is 30,000 to 200,000 per cm, and no gap is given where it ends well below the cells' lowest transitions. The index is at 633 nm, from ε∞ in a finite field, with that spectrum's dispersion.", "check_against_measurements": {"summary": "Against measurements on dense films and bulk glasses of oxides and oxynitrides, this method's mean error, and its root-mean-square error in a change, were: density 1% low and 5% (45 cases); Young's modulus 18% low and 21% (29 cases); index 1% high and 3% (34 cases); dielectric constant κ 3% low and 37% (76 cases); Tauc gap 13% low and 23% (31 cases, and 1 with no value). Over amorphous materials of all sorts, they were 1% high and 2% for 50 bond lengths, and 1% high and 13% for 53 coordination numbers. No formation energy or thermal conductivity was compared.", "properties": {"density": {"bar": "met", "least_change_taken_as_resolved": "12%"}, "Young's modulus": {"bar": "missed, with an error in a change of 21% (23% among films), against a bar of 11% and 64% for predicting no change", "least_change_taken_as_resolved": "26%"}, "refractive index": {"bar": "missed, with an error in a change of 4.1% among films, against a bar of 3.5% and 19% for predicting no change", "least_change_taken_as_resolved": "7%"}, "dielectric constant κ": {"bar": "missed, with an error in a change of 37% (45% among films), against a bar of 15% and 90% for predicting no change", "least_change_taken_as_resolved": "57%"}, "Tauc gap": {"bar": "missed, with an error in a change of 23%, against a bar of 9% and 39% for predicting no change", "least_change_taken_as_resolved": "26%"}, "mean bond length": {"bar": "missed, with an error in a change of 2.7% among films, against a bar of 2% and 22% for predicting no change", "least_change_taken_as_resolved": "4%"}, "mean coordination number": {"bar": "missed, with an error in a change of 13% (15% among films), against a bar of 10% and 69% for predicting no change", "least_change_taken_as_resolved": "17%"}}}, "atoms_in_the_cell": {"Al": 8, "B": 8, "O": 63, "Si": 18, "Zn": 3}, "density_g_per_cm3": 2.532, "youngs_modulus_gpa": 73.368, "mean_coordination": 3.838, "mean_bond_length_angstrom": 1.646, "formation_energy_ev_per_atom": -2.831, "static_dielectric_constant": 5.482, "refractive_index": 1.535, "tauc_gap_ev": 6.277, "bulk_modulus_gpa": 51.568, "shear_modulus_gpa": 29.048, "electronic_dielectric_constant": 2.328, "hse06_gap_between_levels_at_gamma_ev": 5.843, "failures": [], "structure_from_the_learned_potential": {"cubic_cell_side_angstrom": 10.964, "positions_angstrom": {"Al": [[1.015, 4.254, 1.666], [8.887, 6.522, 4.862], [1.798, 1.689, 10.822], [2.513, 9.596, 3.141], [4.384, 8.075, 0.939], [3.904, 1.128, 6.666], [5.087, 4.708, 2.494], [9.17, 5.109, 0.444]], "B": [[6.545, 6.975, 3.933], [5.639, 7.867, 5.984], [7.074, 0.804, 0.242], [6.784, 6.571, 1.563], [1.248, 5.092, 4.325], [0.972, 6.803, 8.546], [3.812, 10.767, 1.129], [8.783, 9.864, 10.936]], "O": [[5.496, 7.245, 4.76], [9.659, 5.406, 3.79], [3.671, 5.519, 2.85], [3.566, 1.036, 0.53], [7.684, 5.835, 0.941], [2.482, 9.686, 4.861], [0.606, 0.575, 4.623], [7.275, 1.222, 1.533], [2.815, 1.792, 9.298], [1.593, 6.44, 4.098], [3.118, 8.019, 2.395], [6.321, 5.985, 2.874], [9.201, 3.974, 10.118], [4.97, 2.968, 2.802], [7.177, 0.423, 6.995], [4.721, 10.877, 7.741], [1.453, 6.091, 1.451], [8.799, 2.021, 8.423], [6.002, 1.353, 10.557], [4.2, 9.738, 0.262], [9.019, 9.115, 7.612], [1.381, 6.034, 7.508], [10.306, 2.849, 4.177], [9.996, 7.381, 5.874], [7.748, 7.542, 3.976], [0.931, 9.84, 2.49], [7.695, 5.48, 5.595], [9.762, 10.058, 0.882], [10.171, 4.107, 1.683], [0.163, 7.863, 8.322], [5.067, 4.435, 0.702], [7.837, 10.816, 10.638], [0.942, 8.521, 0.3], [8.705, 8.71, 10.205], [7.748, 2.879, 6.2], [10.438, 4.055, 7.763], [3.667, 4.39, 9.475], [1.082, 0.152, 0.143], [5.676, 6.048, 9.58], [5.91, 9.212, 6.05], [5.489, 7.123, 7.121], [3.746, 6.676, 0.117], [3.73, 10.606, 2.444], [2.166, 0.575, 6.739], [4.377, 2.59, 7.506], [5.681, 3.784, 5.046], [9.071, 0.744, 3.496], [6.612, 1.391, 4.054], [6.377, 4.667, 7.571], [8.107, 3.229, 2.948], [9.601, 1.109, 6.113], [0.842, 4.61, 5.525], [4.245, 1.462, 5.025], [6.065, 7.662, 1.225], [1.393, 4.208, 3.327], [7.769, 6.932, 8.422], [1.956, 3.467, 7.606], [0.197, 2.15, 9.476], [10.185, 6.464, 0.254], [1.801, 3.193, 0.645], [1.384, 6.427, 9.78], [0.345, 9.674, 6.488], [6.638, 9.326, 8.612]], "Si": [[0.862, 4.577, 7.102], [1.39, 10.538, 5.632], [8.045, 8.499, 8.749], [6.348, 6.179, 8.137], [9.561, 3.934, 3.235], [6.16, 10.185, 7.331], [4.492, 5.405, 10.451], [3.298, 3.177, 8.506], [0.704, 6.957, 0.184], [10.371, 8.45, 6.985], [7.799, 1.615, 2.994], [10.146, 1.304, 4.589], [6.876, 4.224, 6.089], [8.297, 1.584, 6.959], [9.892, 3.089, 9.006], [0.425, 9.922, 0.978], [5.33, 2.358, 4.292], [2.486, 6.53, 2.74]], "Zn": [[4.926, 2.423, 0.879], [4.526, 0.389, 9.682], [1.119, 1.44, 8.034]]}}, "structure_relaxed_by_dft": {"cubic_cell_side_angstrom": 10.968, "positions_angstrom": {"Al": [[1.015, 4.268, 1.662], [8.896, 6.525, 4.857], [1.799, 1.699, 10.826], [2.513, 9.594, 3.154], [4.385, 8.08, 0.947], [3.905, 1.129, 6.672], [5.087, 4.709, 2.49], [9.171, 5.101, 0.443]], "B": [[6.544, 6.967, 3.932], [5.631, 7.864, 5.984], [7.083, 0.813, 0.233], [6.789, 6.569, 1.558], [1.241, 5.096, 4.332], [0.98, 6.813, 8.546], [3.806, 10.781, 1.146], [8.793, 9.868, 10.94]], "O": [[5.492, 7.241, 4.756], [9.671, 5.411, 3.784], [3.677, 5.527, 2.854], [3.573, 1.045, 0.53], [7.688, 5.83, 0.934], [2.488, 9.68, 4.874], [0.618, 0.585, 4.619], [7.273, 1.235, 1.526], [2.811, 1.795, 9.301], [1.596, 6.446, 4.108], [3.122, 8.027, 2.399], [6.325, 5.978, 2.87], [9.192, 3.957, 10.13], [4.972, 2.972, 2.799], [7.175, 0.42, 6.992], [4.718, 10.881, 7.748], [1.455, 6.104, 1.457], [8.811, 1.999, 8.426], [6.009, 1.358, 10.545], [4.21, 9.747, 0.283], [9.02, 9.122, 7.616], [1.375, 6.028, 7.512], [10.313, 2.849, 4.171], [9.994, 7.381, 5.881], [7.75, 7.534, 3.973], [0.926, 9.816, 2.51], [7.71, 5.475, 5.586], [9.768, 10.059, 0.889], [10.18, 4.111, 1.679], [0.179, 7.882, 8.314], [5.064, 4.441, 0.701], [7.85, 10.826, 10.638], [0.934, 8.532, 0.3], [8.706, 8.709, 10.211], [7.759, 2.877, 6.207], [10.441, 4.044, 7.777], [3.656, 4.399, 9.476], [1.09, 0.168, 0.183], [5.666, 6.057, 9.58], [5.902, 9.211, 6.053], [5.484, 7.121, 7.123], [3.745, 6.684, 0.125], [3.71, 10.628, 2.463], [2.168, 0.57, 6.743], [4.383, 2.59, 7.513], [5.69, 3.781, 5.049], [9.077, 0.746, 3.484], [6.613, 1.392, 4.051], [6.386, 4.669, 7.573], [8.11, 3.234, 2.947], [9.605, 1.106, 6.105], [0.822, 4.607, 5.527], [4.242, 1.465, 5.03], [6.065, 7.658, 1.226], [1.391, 4.22, 3.322], [7.771, 6.932, 8.423], [1.955, 3.466, 7.603], [0.201, 2.145, 9.491], [10.2, 6.444, 0.242], [1.8, 3.214, 0.632], [1.395, 6.444, 9.784], [0.328, 9.687, 6.47], [6.638, 9.329, 8.616]], "Si": [[0.855, 4.573, 7.103], [1.393, 10.544, 5.633], [8.046, 8.501, 8.754], [6.347, 6.183, 8.14], [9.566, 3.937, 3.231], [6.158, 10.187, 7.332], [4.486, 5.412, 10.454], [3.299, 3.181, 8.508], [0.708, 6.966, 0.185], [10.373, 8.46, 6.983], [7.799, 1.617, 2.988], [10.152, 1.301, 4.581], [6.886, 4.223, 6.091], [8.302, 1.576, 6.959], [9.891, 3.075, 9.017], [0.425, 9.928, 0.996], [5.329, 2.358, 4.291], [2.491, 6.537, 2.747]], "Zn": [[4.937, 2.433, 0.868], [4.535, 0.361, 9.698], [1.121, 1.442, 8.035]]}}, "run_times": ["melt and quench on the learned potential PET-MAD-S 1.6 (with VASP's single points, to correct its pressure), 6 runs (100 to 103 atoms): 7,280 to 7,666 s each on 4 vCPUs (AMD EPYC).", "r²SCAN+rVV10 relaxation in VASP, 6 runs (100 to 103 atoms): 454 to 1,492 s each on 16 vCPUs (AMD EPYC, Intel Xeon).", "r²SCAN response to a field in VASP, 4 runs (100 atoms): 691 to 902 s each on 16 vCPUs (AMD EPYC, Intel Xeon).", "r²SCAN+rVV10 force constants in VASP, 4 runs (100 atoms): 621 to 1,443 s each on 16 vCPUs (AMD EPYC, Intel Xeon).", "r²SCAN+rVV10 elastic constants in VASP, 6 runs (100 to 103 atoms): 1,265 to 2,679 s each on 16 vCPUs (AMD EPYC, Intel Xeon).", "HSE06 levels in VASP, 4 runs (100 atoms): 147 to 217 s each on 16 vCPUs (AMD EPYC, Intel Xeon).", "r²SCAN optical spectrum in VASP, 4 runs (100 atoms): 335 to 818 s each on 16 vCPUs (AMD EPYC, Intel Xeon).", "r²SCAN response to a field in VASP (again, by damped steps, as the Born charges had missed their sum rule), 2 runs (100 atoms): 1,583 to 1,801 s each on 16 vCPUs (AMD EPYC)."]}